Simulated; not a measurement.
{"formula": "Sr3GeS4", "space_group": "Pmn2_1", "property": "lattice thermal conductivity", "of": {"temperature_K": 300}, "method": {"name": "harmonic phonons by finite displacements in r²SCAN+rVV10", "program": "Our DFT code for the forces and phonopy 4.13 for the interpolation, with our own scripts for the force constants and sums", "known_error": "In our tests of r²SCAN, 11 of 136 crystals with a measured structure had an imaginary mode, and in 7 crystals whose lowest mode was at 20i to 73i cm⁻¹, VASP's lay within 9 cm⁻¹ of it."}, "notes": ["Wavevectors q are in the reciprocal axes of the conventional cell.", "The remaining notes are on the crystal's structure and ground state.", "The gap in r²SCAN+rVV10 is typically 20 to 30% too narrow, by our tests."], "structure": {"cell": {"a": 11.847, "b": 5.963, "c": 5.966}, "sites": [["Sr", "2a", 0, 0.2444, 0], ["Sr", "4b", 0.2499, 0.249, 0.4967], ["Ge", "2a", 0, 0.7767, 0.4672], ["S", "2a", 0, 0.1764, 0.4975], ["S", "2a", 0, 0.7471, 0.068], ["S", "4b", 0.2487, 0.7496, 0.4949]], "relaxed_in": "r²SCAN+rVV10", "starting_structure": "a calculated one from the Alexandria database"}, "values": {"conductivity_W_per_m_K": null}, "ground_state": {"method": "r²SCAN+rVV10", "program": "our DFT code", "energy_above_hull_meV_per_atom": 56, "magnetic_order": "none"}, "notes_on_the_results": {"notes": ["No conductivity was calculated, since the Boltzmann equation needs every phonon to be real.", "There are imaginary modes at 4 of the 8 wavevectors that were calculated. The lowest calculated mode is 40i cm⁻¹ at q = (0, 1/2, 0). It has 68% of its kinetic energy on Ge, 20% on S and 12% on Sr, and moves the atoms mostly along a. Ge moves furthest. So the crystal would distort at 0 K, unless zero-point motion prevents it. Heat can make such a structure stable, which harmonic phonons can't show."]}, "run_times": {"this_property": ["Our DFT code, r²SCAN+rVV10 single point (16 atoms, 64 k-points): 44 s on 4 vCPUs (AMD EPYC).", "Our DFT code, r²SCAN+rVV10 single point, 118 runs: from 13 s (16 atoms, 64 k-points) to 46 s (32 atoms, 32 k-points) on 16 vCPUs, summing to 51 min.", "Our DFT code, r²SCAN DFPT permittivity and Born charges with their ground state (16 atoms, 48 k-points, further k-points of its own for the field's response): 51 s on 16 vCPUs (AMD EPYC).", "phonopy, phonon spectrum and thermal properties from given force constants (16 atoms): 3 s on 4 vCPUs (AMD EPYC).", "phonopy, phonon density of states from given force constants (16 atoms): 2 s on 4 vCPUs (AMD EPYC).", "Together these used 14 vCPU-hours."]}}